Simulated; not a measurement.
{"capacitor": "A film of polar (Pca2₁) Hf₀.₅Zr₀.₅O₂ (001), 8 cation planes thick, at the polar bulk's lattice, between Si-ended CoSi₂(001) electrodes, with 1/2 O removed and 1/2 N added for each outermost cation at the top face", "model": "It's a periodic stack at 0 K, which starts as one domain with abrupt, coherent interfaces, though the search may move their outermost anions. One slab of the electrode joins the film's top to the next image's bottom, which shorts the capacitor. The cell's area is 26.4 Å², each plane has 2 of the film's cations, and the electrodes are strained onto it. The alloy is one ordered arrangement, with the same composition in every layer, so its gap can differ from a random alloy's. Unless a change is named, the film starts stoichiometric, with each face ending in half of a plane of O, one for each outermost cation. Polarisation is counted from the cubic fluorite's, with every O kept between its two planes of cations.", "method": "Plane-wave PAW DFT in VASP 6.6.1 at 520 eV, with 6 irreducible k-points, Gaussian smearing of 0.15 eV and no spin. For each face the learned potential PET-MAD proposed structures, from a basin-hopping search of the registry and the outermost atoms' places, at one orientation of the electrode. Where it found several low ones, they were ranked by three DFT steps each, in a film of 6 cation planes whose middle was held as in the bulk. The whole stack's atoms and its third cell vector were then relaxed in r²SCAN+rVV10, with PET-MAD proposing the steps. Every other method is a single point on that structure. A barrier is the distance from the Fermi level to the film's band edge, extrapolated to its outermost cations along the straight line of the electrostatic potential at its middle's atoms, whose slope is the field. In a polar (001) fluorite that line is fitted with a tail from each face, which falls to 31% a plane, so its field is the one that the middle would have without the faces' distortions. r²SCAN+rVV10's edges are those of a crystal that repeats the film's middle, on a Γ-centred mesh and without spin–orbit coupling. Each other method's edges are those, moved by its difference from r²SCAN+rVV10 in the bulk. r²SCAN+rVV10, PBEsol, LDA and RPBE, whose gaps are too small, are each self-consistent in the whole stack, as is TASK, whose gap is wider. The values with HSE06's edges keep r²SCAN+rVV10's potential and Fermi level in the stack. The polarisation is the Berry phase of the crystal that repeats the middle, and the displacement field adds the electrons' response to the film's field, by PBEsol's optical permittivity. A layer's offset is null where it lacks a fifth or more of the bulk's anions. A contact is a pair within 1.2 times the sum of its covalent radii, and isn't a bond where anions lie between two metals.", "known_errors": "These ideal interfaces miss our marks against measured ones, which are rough, oxidised and full of defects. Our 52 barriers with HSE06's edges are a mean of 0.6 eV (28%) off, counting three that we couldn't calculate as wholly wrong, and their changes between electrodes 0.47 eV (94%), with 71% of signs right. In GaN the Fermi level always came out too near the valence band, by up to 1.2 eV. In our own tests, HSE06 in the whole stack differed from its edges alone by a mean of 0.15 eV, and by up to 0.7 (25%). An electrode twice as thick moved two stacks' barriers by up to 0.07 eV (3%), and Quantum ESPRESSO matched VASP's PBEsol barriers to a mean of 0.01 eV (under 1%). The barriers' changes on switching also miss our mark. Eight are a mean of 0.7 eV (130%) from measured ones, which is worse than guessing no change. SrRuO₃'s screening length on BaTiO₃ is 2.1 and 3.4 times two measured ones. An electrode twice as thick moved two stacks' changes by 0.05 eV (14 and 10%). The four built-in voltages that we checked against measurements were a mean of 1.3 V (about 190%) off, and two had the wrong sign. These energies have no measured values to be checked against. Faces of nearly the same energy can have very different barriers, and the search can miss a lower one. Between HfO₂, Hf₀.₅Zr₀.₅O₂ and ZrO₂ on one electrode, beyond the usual shift between those films, 30% of the barriers differed by over 0.25 eV (14% of their mean), and the worst by 2.5 eV, which can reverse the change on switching. So such a difference may come from the face that was found, and not from the film or electrode.", "numerical_checks": {"polarised_upwards": "The relaxation took 5 DFT points, and left a largest force of 0.022 eV/Å. With the faces' tails fitted, r²SCAN+rVV10's voltage across the film, as the top's barrier less the bottom's, is 0.43 V, where a plain line gives 0.34. A single point with spin ended with no moment over 0.05 µB. A finer k-mesh moves PBEsol's barriers by up to 0.028 eV (0.7% of its gap), and the voltage across the film from 0.416 to 0.450 V (by 8%).", "polarised_downwards": "The relaxation took 5 DFT points, and left a largest force of 0.028 eV/Å. With the faces' tails fitted, r²SCAN+rVV10's voltage across the film, as the top's barrier less the bottom's, is -0.00 V, where a plain line gives 0.07. A single point with spin ended with no moment over 0.05 µB. A finer k-mesh moves PBEsol's barriers by up to 0.022 eV (0.6% of its gap), and the voltage across the film from -0.024 to -0.046 V (by 93%)."}, "doubts": ["The electrode is strained by up to 5.1%."], "the_film's_bulk": {"lattice": "stress-free", "atoms_in_its_cell": 12, "that_cell's_r²SCAN+rVV10_edges_A": [5.245, 5.035, 5.057], "angles_deg": [90.0, 90.0, 90.0], "gaps_eV": {"r²SCAN+rVV10": 4.59, "PBEsol": 4.03, "LDA": 3.97, "RPBE": 4.14, "TASK": 5.33, "HSE06": 5.75}, "the_polar_phase's_r²SCAN+rVV10_polarisation_across_the_film_uC_per_cm2": 54.7, "its_PBEsol_optical_permittivity": 5.22}, "the_electrodes": {"crystal": "fluorite-type CoSi₂", "face": "Si-ended CoSi₂(001)", "r²SCAN+rVV10_bulk_a_b_c_A": [5.307, 5.307, 5.307], "principal_strains_to_fit_the_film_percent": [-1.2, -5.1], "atomic_planes": 7, "atoms_in_its_first_plane": {"Si": 4}}, "on_switching": {"about": "Each polarity has its own lowest interfaces, so these include any change in their bonding or registry, which a real electrode may not follow. The effective screening length is ε₀ times the barrier's change over the displacement field's, and is negative where that bonding outweighs the imperfect screening.", "the_bottom_electrode": {"electron_barrier_with_the_polarisation_pointing_away_less_towards_it_eV": {"r²SCAN+rVV10": 0.07, "PBEsol": 0.05, "LDA": 0.02, "RPBE": 0.05, "TASK": 0.04, "the_methods_agree_in_sign": "too close to tell", "PBEsol_on_a_finer_k-mesh": 0.04}, "r²SCAN+rVV10_effective_screening_length_A": 0.005}, "the_top_electrode": {"electron_barrier_with_the_polarisation_pointing_away_less_towards_it_eV": {"r²SCAN+rVV10": -0.5, "PBEsol": -0.49, "LDA": -0.49, "RPBE": -0.5, "TASK": -0.54, "the_methods_agree_in_sign": "yes", "PBEsol_on_a_finer_k-mesh": -0.54}, "r²SCAN+rVV10_effective_screening_length_A": -0.039}, "built-in_voltage_as_the_top's_electron_barrier_less_the_bottom's_interpolated_to_no_displacement_field_V": {"r²SCAN+rVV10": 0.21, "PBEsol": 0.19, "LDA": 0.2, "RPBE": 0.19, "TASK": 0.24, "the_methods_agree_in_sign": "yes"}, "mean_of_the_two_electron_barriers_upwards_less_downwards_eV": {"r²SCAN+rVV10": 0.28, "PBEsol": 0.27, "LDA": 0.26, "RPBE": 0.28, "TASK": 0.29, "the_methods_agree_in_sign": "yes"}, "energy_polarised_upwards_less_downwards_J_per_m2": {"r²SCAN+rVV10": 0.14, "PBEsol": 0.14, "LDA": 0.15, "RPBE": 0.07, "the_methods_agree_in_sign": "yes", "PBEsol_on_a_finer_k-mesh": 0.15}, "r²SCAN+rVV10_voltage_on_the_top_electrode_that_would_make_both_equally_stable_to_first_order_V": -0.12}, "what_the_change_does": {"about": "These are against the same capacitor with no change. The changed face was searched afresh, so they include any change in its reconstruction or registry, which can outweigh a small change's own effect. The O goes to O₂ and the N comes from N₂ at 0 K, with no zero-point energy or correction of the molecule's binding.", "without_the_change": "It stays polar, with 101% of the bulk's polarisation across its middle.", "polarised_upwards": {"outcome": "It stays polar, with 107% of the bulk's polarisation across its middle.", "shift_of_the_top's_electron_barrier_eV": {"r²SCAN+rVV10": 0.51, "PBEsol": 0.48, "LDA": 0.49, "RPBE": 0.49, "TASK": 0.55, "the_methods_agree_in_sign": "yes"}, "energy_of_the_change_eV_for_each_atom_replaced": {"r²SCAN+rVV10": 3.32, "PBEsol": 3.2, "LDA": 3.33, "RPBE": 3.16, "the_methods_agree_in_sign": "yes", "PBEsol_on_a_finer_k-mesh": 3.21}}, "polarised_downwards": {"outcome": "It stays polar, with 101% of the bulk's polarisation across its middle.", "shift_of_the_top's_electron_barrier_eV": {"r²SCAN+rVV10": -0.03, "PBEsol": -0.02, "LDA": 0.0, "RPBE": -0.02, "TASK": 0.01, "the_methods_agree_in_sign": "too close to tell"}, "energy_of_the_change_eV_for_each_atom_replaced": {"r²SCAN+rVV10": 3.09, "PBEsol": 2.97, "LDA": 3.08, "RPBE": 3.04, "the_methods_agree_in_sign": "yes", "PBEsol_on_a_finer_k-mesh": 2.96}}}, "polarised_upwards": {"outcome": "It stays polar, with 107% of the bulk's polarisation across its middle.", "between_the_outermost_cation_planes_A": 17.68, "barriers_at_the_bottom_and_top_eV": {"HSE06's edges on r²SCAN+rVV10's line-up": {"for_electrons": [2.01, 2.45], "for_holes": [3.73, 3.3]}, "r²SCAN+rVV10": {"for_electrons": [1.59, 2.03], "for_holes": [2.99, 2.56]}, "PBEsol": {"for_electrons": [1.35, 1.76], "for_holes": [2.67, 2.25]}, "LDA": {"for_electrons": [1.26, 1.7], "for_holes": [2.71, 2.26]}, "RPBE": {"for_electrons": [1.42, 1.85], "for_holes": [2.71, 2.29]}, "TASK": {"for_electrons": [1.94, 2.43], "for_holes": [3.38, 2.89]}, "PBEsol_on_a_finer_k-mesh": {"for_electrons": [1.34, 1.79], "for_holes": [2.68, 2.23]}}, "upward_field_in_the_film_MV_per_cm": {"r²SCAN+rVV10": 2.4, "PBEsol": 2.4, "LDA": 2.5, "RPBE": 2.4, "TASK": 2.8}, "r²SCAN+rVV10_in_the_middle": {"upward_polarisation_of_its_structure_at_no_field_uC_per_cm2": 58.8, "upward_displacement_field_uC_per_cm2": 59.9, "strain_across_the_film_percent": -0.1}, "r²SCAN+rVV10_cation_planes_from_the_bottom": {"height_A": [0.0, 2.52, 5.05, 7.58, 10.1, 12.63, 15.14, 17.68], "cations'_offset_above_their_layer's_anions_A": [null, 0.3, 0.31, 0.31, 0.31, 0.31, 0.31, null], "that_offset_in_the_bulk_A": [0.29, 0.29, 0.29, 0.29, 0.29, 0.29, 0.29, 0.29], "states_at_the_Fermi_level_per_eV_and_cation": [0.039, 0.0041, 0.00016, 1.1e-05, 2.1e-05, 0.00024, 0.0038, 0.09], "cations'_mean_Bader_charge_e": [2.59, 2.67, 2.67, 2.67, 2.67, 2.67, 2.66, 2.34]}, "r²SCAN+rVV10_interfaces": {"bottom": {"outermost_cations_to_the_electrode's_first_plane_A": 2.87, "that_plane's_buckling_A": 0.08, "outermost_non-metals'_heights_beyond_those_cations_A": {"O": [1.23, 1.24]}, "contacts_from_the_film_to_the_electrode": [{"pair": "O–Si", "per_nm2": 7.6, "shortest_and_mean_A": [1.67, 1.67]}, {"pair": "Zr–Si", "per_nm2": 7.6, "shortest_and_mean_A": [3.18, 3.28]}, {"pair": "Hf–Si", "per_nm2": 11.4, "shortest_and_mean_A": [3.24, 3.34]}], "Bader_charge_of_the_electrode's_nearer_half_e_per_nm2": 4.25, "outermost_non-metals'_mean_Bader_charges_e": {"O": -1.5}, "search": "Of 192 structures relaxed on PET-MAD, no other was distinct and low enough to try in DFT."}, "top": {"outermost_cations_to_the_electrode's_first_plane_A": 2.36, "that_plane's_buckling_A": 0.06, "outermost_non-metals'_heights_beyond_those_cations_A": {"N": [0.62], "O": [0.69]}, "contacts_from_the_film_to_the_electrode": [{"pair": "O–Si", "per_nm2": 3.8, "shortest_and_mean_A": [1.71, 1.71]}, {"pair": "N–Si", "per_nm2": 3.8, "shortest_and_mean_A": [1.74, 1.74]}, {"pair": "Zr–Si", "per_nm2": 15.1, "shortest_and_mean_A": [2.87, 2.96]}, {"pair": "Hf–Si", "per_nm2": 15.1, "shortest_and_mean_A": [2.91, 3.0]}], "Bader_charge_of_the_electrode's_nearer_half_e_per_nm2": 2.65, "outermost_non-metals'_mean_Bader_charges_e": {"N": -1.84, "O": -1.5}, "search": "PET-MAD relaxed 192 structures, and DFT tried 4. In J/m² over the chosen one they had 0.00, 0.22, 0.24, 0.36 in r²SCAN+rVV10, roughly, and 0.00, 0.10, 0.13, 0.19 on PET-MAD."}}, "r²SCAN+rVV10_structure": {"formula": "O31Zr8Hf8N1Si16Co6", "cell_A": [[0.002, 5.035, 0.0], [-5.245, 0.0, 0.0], [0.144, 2.497, 31.102]], "atoms_x_y_z_A": "Si -3.82 3.85 -5.63; Si -1.19 3.85 -5.62; Si -1.19 1.32 -5.57; Si -3.80 1.34 -5.56; Co -5.13 2.63 -4.16; Co -2.51 0.02 -4.16; Si -1.30 3.74 -2.91; Si -3.92 3.95 -2.90; Si -3.65 1.45 -2.84; Si -1.02 1.19 -2.83; O -1.39 3.70 -1.24; O -4.02 3.97 -1.23; Zr -2.78 2.64 -0.01; Hf -0.16 4.93 0.01; O -1.89 0.92 0.64; O -4.52 1.62 0.66; O -3.86 4.00 1.25; O -1.22 3.58 1.25; Hf -5.06 2.62 2.51; Zr -2.44 4.98 2.52; O -3.30 1.66 3.17; O -0.66 0.91 3.19; O -4.01 4.00 3.77; O -1.36 3.59 3.77; Hf -0.15 4.95 5.04; Zr -2.78 2.62 5.05; O -1.92 0.89 5.69; O -4.55 1.63 5.72; O -3.85 4.00 6.30; O -1.21 3.58 6.30; Hf -5.06 2.63 7.57; Zr -2.44 4.97 7.58; O -3.29 1.67 8.22; O -0.66 0.91 8.24; O -4.00 4.00 8.83; O -1.36 3.59 8.83; Hf -0.16 4.96 10.10; Zr -2.78 2.62 10.11; O -1.93 0.88 10.73; O -4.56 1.64 10.77; O -3.86 4.00 11.36; O -1.21 3.58 11.36; Zr -2.44 4.97 12.63; Hf -5.05 2.64 12.63; O -3.27 1.69 13.24; O -0.65 0.90 13.26; O -1.35 3.59 13.89; O -3.99 4.02 13.90; Hf -0.17 4.98 15.13; Zr -2.78 2.61 15.15; O -4.59 1.69 15.73; O -1.94 0.88 15.75; O -1.25 3.58 16.44; O -3.90 4.05 16.46; Hf -4.99 2.72 17.65; Zr -2.42 4.92 17.70; N -3.58 1.43 18.29; O -0.97 1.23 18.37; Si -1.04 3.82 20.01; Si -3.64 1.31 20.02; Si -3.69 3.84 20.03; Si -1.03 1.30 20.07; Co -2.36 2.54 21.34; Co -4.97 0.10 21.35; Si -1.04 3.84 22.74; Si -3.67 3.83 22.75; Si -3.66 1.32 22.80; Si -1.05 1.31 22.80; Co -2.36 0.03 24.15; Co -4.98 2.60 24.15"}}, "polarised_downwards": {"outcome": "It stays polar, with 101% of the bulk's polarisation across its middle.", "between_the_outermost_cation_planes_A": 17.7, "barriers_at_the_bottom_and_top_eV": {"HSE06's edges on r²SCAN+rVV10's line-up": {"for_electrons": [1.95, 1.94], "for_holes": [3.79, 3.79]}, "r²SCAN+rVV10": {"for_electrons": [1.53, 1.52], "for_holes": [3.05, 3.06]}, "PBEsol": {"for_electrons": [1.3, 1.28], "for_holes": [2.71, 2.73]}, "LDA": {"for_electrons": [1.24, 1.21], "for_holes": [2.72, 2.75]}, "RPBE": {"for_electrons": [1.37, 1.35], "for_holes": [2.75, 2.78]}, "TASK": {"for_electrons": [1.9, 1.89], "for_holes": [3.41, 3.42]}, "PBEsol_on_a_finer_k-mesh": {"for_electrons": [1.3, 1.25], "for_holes": [2.71, 2.76]}}, "upward_field_in_the_film_MV_per_cm": {"r²SCAN+rVV10": 0.0, "PBEsol": -0.1, "LDA": -0.1, "RPBE": -0.1, "TASK": 0.0}, "r²SCAN+rVV10_in_the_middle": {"upward_polarisation_of_its_structure_at_no_field_uC_per_cm2": -55.4, "upward_displacement_field_uC_per_cm2": -55.4, "strain_across_the_film_percent": 0.0}, "r²SCAN+rVV10_cation_planes_from_the_bottom": {"height_A": [0.0, 2.56, 5.07, 7.6, 10.13, 12.66, 15.19, 17.7], "cations'_offset_above_their_layer's_anions_A": [null, -0.28, -0.3, -0.29, -0.29, -0.29, -0.29, null], "that_offset_in_the_bulk_A": [-0.29, -0.29, -0.29, -0.29, -0.29, -0.29, -0.29, -0.29], "states_at_the_Fermi_level_per_eV_and_cation": [0.17, 0.0056, 0.00046, 3.4e-05, 1.2e-05, 0.00021, 0.0025, 0.049], "cations'_mean_Bader_charge_e": [2.3, 2.66, 2.67, 2.67, 2.67, 2.67, 2.67, 2.52]}, "r²SCAN+rVV10_interfaces": {"bottom": {"outermost_cations_to_the_electrode's_first_plane_A": 2.31, "that_plane's_buckling_A": 0.07, "outermost_non-metals'_heights_beyond_those_cations_A": {"O": [0.61, 0.61]}, "contacts_from_the_film_to_the_electrode": [{"pair": "O–Si", "per_nm2": 7.6, "shortest_and_mean_A": [1.73, 1.73]}, {"pair": "Zr–Si", "per_nm2": 15.1, "shortest_and_mean_A": [2.82, 2.93]}, {"pair": "Hf–Si", "per_nm2": 15.1, "shortest_and_mean_A": [2.82, 2.96]}], "Bader_charge_of_the_electrode's_nearer_half_e_per_nm2": 1.57, "outermost_non-metals'_mean_Bader_charges_e": {"O": -1.49}, "search": "PET-MAD relaxed 192 structures, and DFT tried 3. In J/m² over the chosen one they had 0.00, 0.24, 0.01 in r²SCAN+rVV10, roughly, and 0.00, 0.15, 0.22 on PET-MAD."}, "top": {"outermost_cations_to_the_electrode's_first_plane_A": 2.71, "that_plane's_buckling_A": 0.23, "outermost_non-metals'_heights_beyond_those_cations_A": {"N": [1.43], "O": [1.11]}, "contacts_from_the_film_to_the_electrode": [{"pair": "O–Si", "per_nm2": 3.8, "shortest_and_mean_A": [1.68, 1.68]}, {"pair": "N–Si", "per_nm2": 7.6, "shortest_and_mean_A": [1.78, 1.81]}, {"pair": "Hf–Si", "per_nm2": 11.4, "shortest_and_mean_A": [2.88, 3.2]}, {"pair": "Zr–Si", "per_nm2": 11.4, "shortest_and_mean_A": [3.0, 3.21]}], "Bader_charge_of_the_electrode's_nearer_half_e_per_nm2": 6.88, "outermost_non-metals'_mean_Bader_charges_e": {"N": -2.09, "O": -1.5}, "search": "PET-MAD relaxed 192 structures, and DFT tried 4. In J/m² over the chosen one they had 0.00, 0.16, 0.20, 0.24 in r²SCAN+rVV10, roughly, and 0.00, 0.15, 0.16, 0.24 on PET-MAD."}}, "r²SCAN+rVV10_structure": {"formula": "O31Zr8Hf8N1Si16Co6", "cell_A": [[0.002, 5.035, 0.0], [-5.245, 0.0, 0.0], [-0.082, -1.894, 30.922]], "atoms_x_y_z_A": "Co -2.87 5.00 -6.41; Co -0.26 2.46 -6.40; Si -1.57 3.73 -5.05; Si -4.18 3.73 -5.05; Si -4.19 1.21 -5.01; Si -1.57 1.21 -5.01; Co -0.25 4.96 -3.60; Co -2.87 2.49 -3.59; Si -4.19 3.74 -2.34; Si -1.59 3.75 -2.34; Si -1.55 1.21 -2.28; Si -4.19 1.22 -2.27; O -4.24 3.78 -0.61; O -1.61 3.65 -0.61; Zr -2.85 0.16 -0.01; Hf -0.23 2.27 0.01; O -1.35 1.00 1.24; O -4.00 1.43 1.24; O -0.67 3.36 1.90; O -3.29 4.14 1.94; Zr -2.45 2.42 2.56; Hf -5.06 0.03 2.57; O -1.23 1.00 3.80; O -3.88 1.43 3.80; O -4.58 4.10 4.41; O -1.95 3.34 4.43; Zr -2.79 0.05 5.07; Hf -0.17 2.38 5.08; O -4.02 1.43 6.33; O -1.37 1.02 6.34; O -0.67 3.38 6.92; O -3.30 4.12 6.94; Zr -2.45 2.40 7.60; Hf -5.07 0.05 7.60; O -1.21 1.01 8.87; O -3.86 1.42 8.87; O -4.55 4.09 9.44; O -1.93 3.35 9.46; Zr -2.78 0.04 10.13; Hf -0.16 2.38 10.13; O -4.02 1.43 11.39; O -1.37 1.02 11.40; O -0.68 3.39 11.96; O -3.30 4.12 11.99; Zr -2.45 2.39 12.66; Hf -5.07 0.06 12.66; O -3.86 1.41 13.92; O -1.21 1.02 13.94; O -4.55 4.08 14.48; O -1.92 3.35 14.52; Zr -2.79 0.03 15.18; Hf -0.17 2.40 15.21; O -4.00 1.40 16.42; O -1.37 1.03 16.47; O -3.36 4.07 17.02; O -0.74 3.41 17.07; Zr -2.48 2.35 17.68; Hf -5.07 0.09 17.73; O -4.16 1.76 18.82; N -1.42 0.67 19.14; Si -1.80 4.30 20.27; Si -4.23 4.34 20.38; Si -4.18 1.87 20.49; Si -1.63 1.79 20.50; Co -0.33 3.09 21.67; Co -2.97 0.58 21.78; Si -1.63 4.35 23.14; Si -4.29 4.34 23.15; Si -1.64 1.84 23.17; Si -4.28 1.84 23.19"}}, "run_times": ["r²SCAN+rVV10 relaxation of the film's bulk crystal in VASP (12 atoms): 974 s on 32 vCPUs (AMD EPYC).", "r²SCAN+rVV10, PBEsol, LDA, RPBE, TASK band edges of the film's bulk crystal in VASP (12 atoms): 110 s on 32 vCPUs (AMD EPYC).", "HSE06 band edges of the film's bulk crystal in VASP (12 atoms): 2,856 s on 32 vCPUs (AMD EPYC).", "r²SCAN+rVV10 Berry phases and PBEsol optical permittivity of the film's bulk crystal in VASP (12 atoms): 1,084 s on 32 vCPUs (AMD EPYC).", "r²SCAN+rVV10 relaxation of an electrode's bulk crystal in VASP (12 atoms): 708 s on 16 vCPUs (AMD EPYC).", "r²SCAN+rVV10 relaxation and single points of a molecule in VASP, 2 runs (2 atoms): 178 to 313 s each on 16 vCPUs (AMD EPYC).", "search for an interface's structure with the learned potential PET-MAD, 4 runs (46 atoms): 246 to 328 s each on 32 vCPUs (AMD EPYC, Intel Xeon).", "first relaxation of a capacitor with the learned potential PET-MAD, 14 runs (58 to 70 atoms): 16 to 23 s each on 8 vCPUs (AMD EPYC).", "r²SCAN+rVV10 relaxation of a capacitor in VASP, with steps from PET-MAD, 14 runs (58 to 70 atoms): 551 to 1,420 s each on 32 vCPUs (AMD EPYC, Intel Xeon).", "r²SCAN+rVV10 single point of a capacitor in VASP, with Bader charges by critic2, 3 runs (70 atoms): 344 to 522 s each on 32 vCPUs (AMD EPYC, Intel Xeon).", "PBEsol, LDA, RPBE single points of a capacitor in VASP, 3 runs (70 atoms): 414 to 490 s each on 32 vCPUs (AMD EPYC, Intel Xeon).", "PBEsol single point of a capacitor in VASP, 3 runs (70 atoms): 251 to 359 s each on 32 vCPUs (AMD EPYC, Intel Xeon).", "r²SCAN+rVV10 single point of a capacitor with spin in VASP, 3 runs (70 atoms): 921 to 1,090 s each on 32 vCPUs (Intel Xeon).", "TASK single point of a capacitor in VASP, 3 runs (70 atoms): 278 to 373 s each on 32 vCPUs (AMD EPYC).", "r²SCAN+rVV10 band edges and Berry phase of a crystal that repeats the film's middle in VASP, 3 runs (12 atoms): 87 to 127 s each on 32 vCPUs (AMD EPYC, Intel Xeon)."]}